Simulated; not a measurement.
{"formula": "K2Na2Sm4Ta2O13", "space_group": "C2/c", "property": "orbital make-up of the electronic states", "method": {"name": "r²SCAN, with Löwdin's projections of the states", "program": "our DFT code", "known_error": "In our tests on 61 crystals, our DFT code and VASP agreed within 0.05 eV on a centre and 1 point on a share nine times in ten, but another choice of orbitals often changes a share by 10 to 60% of itself, and typically moves a centre by 0.1 eV, or by 0.3 for an early metal's d and 0.7 for a metal's p."}, "notes": ["Our DFT code projects the states on free atoms' orbitals, made orthogonal by Löwdin's method, and our own script averages over energy, so counts and shares are approximate.", "A shell's centre is the mean energy of the middle 80% of its filled states, over all its element's atoms, and its marks are the means around their 10% and 90% points. Its count includes its share of the bonds, so a formally empty shell has one too.", "What a shell has below the lowest energy that is counted, as in the 2s bands of N, O and F, is left out, so its count can be short.", "Energies are from the valence-band top, and states are counted down to −12 eV, or −17 for K 3p. A shell may have gaps between its marks, so its centre is a mean and needn't be a level. Weight in a distant band can pull a mark far out, and the centre too.", "The shares of the highest filled and the lowest empty state are means over any states that are degenerate with them. Those within 0.3 eV can differ, since a flatter band nearby can outweigh that state.", "The d shell of Sm is wide enough to take in part of the neighbours' states, so its weight in the filled states can be too high.", "These states are calculated without spin–orbit coupling, which would split Ta 5d.", "The remaining notes are on the crystal's structure and ground state.", "Sm is calculated as trivalent, with its 4f electrons held in the core, so their moment and levels are left out. Its PAW file is pslibrary's, regenerated with an added f projector that was set by agreement with VASP.", "Sm's empty 4f level may really lie below the conduction band, and narrow the gap.", "The gap in r²SCAN is usually too narrow, unless a real 4f level lies inside it.", "The ground state's values with spin–orbit coupling are our DFT code's without it, plus the changes that VASP finds in r²SCAN, since our DFT code can't add it with our PAW files that hold 4f electrons in the core."], "caution": "Some of these results are doubtful; see the notes after them.", "values": {"filled_shells": {"K 3p": {"electrons_per_atom": 6.0, "centre_eV": -12.39, "lower_mark_eV": -12.5, "upper_mark_eV": -12.3}, "Sm 5d": {"electrons_per_atom": 1.2, "centre_eV": -2.12, "lower_mark_eV": -3.5, "upper_mark_eV": -0.8}, "Ta 5d": {"electrons_per_atom": 2.5, "centre_eV": -3.31, "lower_mark_eV": -3.7, "upper_mark_eV": -2.6}, "O 2p": {"electrons_per_atom": 5.0, "centre_eV": -1.75, "lower_mark_eV": -3.4, "upper_mark_eV": -0.4}}, "shares_within_0.3_eV_of_the_valence_band_top_percent": {"O 2p": 94, "Sm 5d": 2, "the rest": 3}, "shares_within_0.3_eV_of_the_conduction_band_bottom_percent": {"Sm 5d": 19, "Ta 5d": 12, "O 2p": 8, "the rest": 61}, "shares_of_the_highest_filled_state_percent": {"O 2p": 95, "Sm 5d": 3, "the rest": 2}, "shares_of_the_lowest_empty_state_percent": {"Sm 5d": 8, "Ta 5d": 5, "O 2p": 3, "the rest": 83}}, "structure": {"cell": {"a": 24.164, "b": 5.672, "c": 11.229, "beta": 116.45}, "sites": [["K", "8f", 0.2492, 0.0523, 0.1324], ["Na", "8f", 0.1593, 0.4631, 0.5236], ["Sm", "8f", 0.0632, 0.0462, 0.9501], ["Sm", "8f", 0.063, 0.4628, 0.6726], ["Ta", "8f", 0.1512, 0.0336, 0.2827], ["O", "4e", 0, 0.7421, 0.25], ["O", "8f", 0.001, 0.2514, 0.4759], ["O", "8f", 0.102, 0.2305, 0.3412], ["O", "8f", 0.1307, 0.1915, 0.6389], ["O", "8f", 0.1324, 0.2719, 0.1406], ["O", "8f", 0.1352, 0.2257, 0.8772], ["O", "8f", 0.2356, 0.0637, 0.376]], "relaxed_in": "r²SCAN", "starting_structure": "a measured one from the Crystallography Open Database"}, "ground_state": {"method": "r²SCAN", "program": "our DFT code", "energy_above_hull_meV_per_atom": 0, "magnetic_order_without_4f_moments": "none"}, "notes_on_the_results": {"notes": ["The highest energy at which K 3p holds most of the states is −12.26 eV, and the next band begins 8.35 eV above that.", "The rest of the states lies in shells that aren't named, such as most elements' outer s, or in no orbital, as between the atoms. At the conduction-band bottom it is so large that the named shells are a poor description. Most metals' empty p shells aren't projected on, so their neighbours' counts and shares take in part of that weight."]}, "run_times": {"this_property": ["Our DFT code, r²SCAN single point with density of states (46 atoms, 75 k-points, 600-point k-mesh for the density of states): 8.0 min on 16 vCPUs (AMD EPYC)."]}}